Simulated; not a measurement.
{"formula": "Ag3SiF7", "space_group": "Cm", "property": "Seebeck coefficient against doping and temperature", "of": {"carriers": "holes"}, "method": {"name": "Boltzmann equation at a constant relaxation time, on HSE06's bands with spin–orbit coupling, as our own script fitted them to its levels and r²SCAN's", "program": "The DFT code and BoltzTraP2 26.3.1", "known_error": "In our only tests with gaps over 1 eV in r²SCAN, on three oxides and TiCoSb, whose gaps reach 2.2 eV, it fell short of all 14 measured coefficients, typically by a third."}, "notes": ["BoltzTraP2 interpolated the bands from 211 k-points that symmetry leaves distinct, and misses further points near the edges by about 1 meV.", "Each mass is that of one parabolic band with as many holes and the same conductivity or Seebeck coefficient.", "The values without an axis are for grains of all orientations side by side. In so low a symmetry the axes are the conductivity's principal ones, which are found anew at each doping and temperature.", "While one sign of carrier conducts, the coefficient depends on how the relaxation time changes with energy, and not on its length. The second set of values has scattering in proportion to the density of states, which in doped crystals missed measurements by more, nearly always falling short, and sometimes had the wrong sign.", "Doping only moves the Fermi level in the static crystal's bands, which is crude at 10²¹ per cm³. Phonon drag and polarons are left out, and whether the crystal can be so doped or so heated isn't calculated.", "The remaining notes are on the crystal's structure and ground state.", "r²SCAN puts Cu's and Ag's filled d levels too high, so such a compound's gap is typically 1 to 2 eV too narrow, and can close."], "caution": "Some of these results are doubtful; see the notes after them.", "values": {"net_doping_per_cm3": [1e+18, 1e+19, 1e+20, 1e+21], "seebeck_coefficient_microvolt_per_K": {"300 K": [729, 531, 334, 152], "600 K": [801, 603, 404, 208], "900 K": [834, 636, 437, 239]}, "seebeck_coefficient_with_scattering_by_density_of_states_microvolt_per_K": {"300 K": [665, 467, 272, 99], "600 K": [756, 558, 360, 169], "900 K": [802, 604, 406, 210]}, "seebeck_coefficient_by_axis_microvolt_per_K": {"best conducting": {"300 K": [734, 536, 340, 158], "600 K": [806, 608, 410, 213], "900 K": [838, 639, 441, 242]}, "second": {"300 K": [726, 528, 331, 141], "600 K": [786, 588, 389, 191], "900 K": [817, 619, 420, 221]}, "third": {"300 K": [696, 498, 300, 107], "600 K": [772, 574, 376, 183], "900 K": [821, 623, 425, 230]}}, "conductivity_over_relaxation_time_1e18_per_ohm_m_s": {"300 K": [0.0048, 0.048, 0.47, 4.3], "600 K": [0.0034, 0.034, 0.34, 3.1], "900 K": [0.0025, 0.025, 0.25, 2.4]}, "conductivity_over_relaxation_time_by_axis_1e18_per_ohm_m_s": {"best conducting": {"300 K": [0.011, 0.11, 1.1, 10], "600 K": [0.0081, 0.081, 0.81, 7.6], "900 K": [0.0062, 0.062, 0.61, 5.8]}, "second": {"300 K": [0.002, 0.02, 0.2, 1.8], "600 K": [0.0013, 0.013, 0.13, 1.2], "900 K": [0.00089, 0.0089, 0.088, 0.81]}, "third": {"300 K": [0.0014, 0.014, 0.14, 1.1], "600 K": [0.00077, 0.0077, 0.075, 0.64], "900 K": [0.00052, 0.0052, 0.051, 0.46]}}, "fermi_level_below_the_valence_band_top_eV": {"300 K": [-0.16, -0.1, -0.04, 0.04], "600 K": [-0.38, -0.26, -0.14, -0.01], "900 K": [-0.62, -0.44, -0.26, -0.07]}, "conductivity_mass_in_electron_masses": {"300 K": [5.9, 5.9, 5.9, 6.6], "600 K": [8.3, 8.3, 8.4, 9.0], "900 K": [11, 11, 11, 12]}, "seebeck_mass_in_electron_masses": {"300 K": [6.2, 6.2, 6.2, 6.2], "600 K": [5.4, 5.4, 5.4, 5.2], "900 K": [4.7, 4.7, 4.6, 4.5]}, "highest_power_factor_over_relaxation_time_1e10_W_per_m_K2_s": {"300 K": 9.8, "600 K": 14, "900 K": 13}, "doping_at_that_power_factor_per_cm3": {"300 K": 9e+20, "600 K": 1e+21, "900 K": 1e+21}, "seebeck_coefficient_at_that_power_factor_microvolt_per_K": {"300 K": 163, "600 K": 208, "900 K": 239}, "gap_of_these_bands_eV": 2.96}, "structure": {"cell": {"a": 7.152, "b": 7.198, "c": 5.945, "beta": 111.52}, "sites": [["Ag", "2a", 0, 0, 0], ["Ag", "4b", 0.0599, 0.2254, 0.4437], ["Si", "2a", 0.5027, 0, 0.9668], ["F", "2a", -0.0767, 0, 0.5881], ["F", "2a", 0.3993, 0, 0.1877], ["F", "2a", 0.6093, 0, 0.7573], ["F", "4b", 0.168, 0.3337, 0.1284], ["F", "4b", 0.3427, 0.1677, 0.8193]], "relaxed_in": "r²SCAN", "starting_structure": "a calculated one from the Alexandria database"}, "ground_state": {"method": "r²SCAN", "program": "dft", "energy_above_hull_meV_per_atom": 26, "magnetic_order": "none"}, "notes_on_the_results": {"notes": ["The holes are so heavy that they may hop rather than move in bands, which the calculation assumes.", "The bands are r²SCAN's, corrected by a fit to HSE06's own levels at 45 k-points. Near the edges the fit misses a point that is left out of it by about 3 meV, on average.", "The bands have a gap of 2.96 eV, against a gap of 1.61 eV in r²SCAN with spin–orbit coupling.", "Within 0.3 eV of their top, the valence bands have maxima at a point near k = (0, 0.81, 0.5) (one valley, in one spin–orbit branch), at the zone-boundary point k = (1, 0, −0.5) (one valley, in one spin–orbit branch, 0.02 eV lower) and at a point near k = (0, 0.58, 0.5) (2 valleys, in one spin–orbit branch, 0.18 eV lower). Here k is in the reciprocal axes of the conventional cell. Valleys with a barrier of under 15 meV between them count as one. Where the coupling parts the spins, a valley that is named for a point may lie beside it.", "The highest power factor is sought among the dopings of 10¹⁷ to 10²¹ per cm³ that give the coefficient the carriers' own sign, and leave the Fermi level within 0.5 eV of the gap. At 600 and 900 K it is still rising at one of those limits.", "The remaining notes are on the crystal's structure and ground state.", "The crystal's relaxation moved far from the starting structure."]}, "run_times": {"this_property": ["r²SCAN+SOC single point with band energies, 5 runs (11 atoms, 75 k-points): from 13 s (bands at 15 k-points) to 27 s (bands at 88 k-points) on 16 vCPUs (AMD EPYC), summing to 95 s.", "Gaussian-process model of a hybrid's correction to the bands, 3 runs: 2 s each on 4 vCPUs (AMD EPYC), summing to 6 s.", "HSE06+SOC single point with band energies, 2 runs (11 atoms, 45 k-points, light settings): 1.7 min (bands at 12 k-points) and 2.0 min (bands at 18 k-points) on 16 vCPUs (AMD EPYC).", "BoltzTraP2, band interpolation and Boltzmann transport (11 atoms, 18 bands, 211 irreducible k-points): 9 s on 4 vCPUs (AMD EPYC).", "BoltzTraP2, band interpolation and search for valleys (11 atoms, 18 bands, 211 irreducible k-points): 3 s on 4 vCPUs (AMD EPYC).", "Together these used 85 vCPU-minutes."]}}